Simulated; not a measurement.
{"formula": "Sb2TeS5", "space_group": "Cmcm", "property": "a calculation that gave no result", "of": {"calculation": "band gap's change with temperature"}, "method": {"name": "the non-adiabatic theory of Allen, Heine and Cardona, with r²SCAN's electrons and harmonic phonons from displaced atoms in a supercell", "program": "VASP 6.6.1, and our DFT code for the ground state and the response to a field"}, "notes": ["The remaining notes are on the crystal's structure and ground state.", "Without spin–orbit coupling, a narrow gap in r²SCAN+rVV10 of a compound of Sb, Te, Hg or Tl can be too wide as well as too narrow."], "caution": "Some of these results are doubtful; see the notes after them.", "structure": {"cell": {"a": 5.376, "b": 14.383, "c": 12.362}, "sites": [["Sb", "8f", 0, 0.1677, 0.0648], ["Te", "4c", 0, 0.8305, 0.25], ["S", "4c", 0, 0.289, 0.25], ["S", "8f", 0, 0.0589, 0.609], ["S", "8f", 0, 0.3082, 0.5488]], "relaxed_in": "r²SCAN+rVV10", "starting_structure": "a calculated one from the Alexandria database"}, "ground_state": {"method": "r²SCAN+rVV10", "program": "our DFT code", "energy_above_hull_meV_per_atom": 120, "magnetic_order": "none"}, "notes_on_the_results": {"notes": ["In r²SCAN it has an imaginary phonon, of 19i meV, away from Γ, so there are no harmonic vibrations to average over. That phonon's wave vector is (0, 1, 0), in the reciprocal axes of the cell that is given.", "The vibrations are calculated without rVV10, in the cell that was relaxed with it, so this may come from the calculation and not from the crystal.", "The gap is narrower than any on which the supercell's one wave vector has been tested, so that may screen the vibrations wrongly."]}, "run_times": {"this_calculation": ["Our DFT code, r²SCAN single point (16 atoms, 80 k-points): 18 s on 4 vCPUs (AMD EPYC).", "Our DFT code, r²SCAN DFPT permittivity and Born charges with their ground state (16 atoms, 80 k-points, 675-point k-mesh for the density and further k-points of its own for the field's response): 17 s on one H100 GPU.", "The learned potential PET-OMAD, relaxation, and quasi-harmonic phonons in supercells (16-atom unit cell): 3.0 min on 4 vCPUs (AMD EPYC).", "The learned potential PET-MAD, relaxation, and quasi-harmonic phonons in supercells (16-atom unit cell): 3.9 min on 4 vCPUs (AMD EPYC)."]}}